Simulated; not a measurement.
{"formula": "AgAlO2", "space_group": "Pna2_1", "property": "surface energy and band edges", "of": {"face": "(1 0 0)", "termination": "O, with AgAl at 0.34 Å beneath it as cut"}, "method": {"name": "r²SCAN on a slab, with HSE06 for the band edges that are marked so", "program": "dft", "known_error": "In our tests on ten faces, ionisation energies were on average 0.4 eV off in HSE06 and 0.8 in r²SCAN, and up to 1.1 and 1.7 too low (MgO), and seven faces' affinities 0.3 and 0.4 eV off on average, and up to 0.9 and 1.2; the surface energy is untested."}, "notes": ["The band edges are the crystal's own, and leave out the face's states in the gap.", "The cut breaks 5.3 Ag–Ag (3.14 Å), 5.3 Ag–O (2.50 Å) and 5.3 Al–O (1.76 Å) bonds per nm², for the two new faces together.", "The Ag–Ag pairs were taken for bonds by their distances alone. Here those atoms are at most weakly bonded to each other, so those pairs are better read as contacts.", "The slab is bare and stoichiometric. A learned potential (PET-OMat) chose its cut and starting positions, from which r²SCAN relaxed it, with its middle held. A reconstruction may have been missed.", "The remaining notes are on the crystal's structure and ground state.", "A real form can lie above another if it is made at high pressure or temperature. DFT can also misrank two forms, as r²SCAN puts rutile above anatase, and hcp Co above bcc.", "r²SCAN puts Cu's and Ag's filled d levels too high, so such a compound's gap is typically 0.8 to 1.5 eV too narrow, and can close."], "caution": "Some of these results are doubtful; see the notes after them.", "values": {"surface_energy_J_per_m2": 1.29, "ionisation_energy_eV": 6.08, "electron_affinity_eV": 4.8, "ionisation_energy_hse06_eV": 6.88, "electron_affinity_hse06_eV": 4.49, "gap_at_face_eV": 0.59, "filled_surface_states_above_valence_top_eV": 0.69, "tensile_surface_stress_averaged_over_directions_N_per_m": 0.1, "outer_atoms_move_out_from_slab_middle_A": {"O": -0.03}}, "structure": {"cell": {"a": 5.395, "b": 6.97, "c": 5.417}, "sites": [["Ag", "4a", 0.053, 0.135, 0], ["Al", "4a", 0.0643, 0.6245, -0.0002], ["O", "4a", 0.0313, 0.5682, 0.3145], ["O", "4a", 0.1217, 0.1735, 0.4355]], "relaxed_in": "r²SCAN", "starting_structure": "a measured one from the Crystallography Open Database", "slab": {"atoms": 48, "thickness_A": 16.2, "surface_cell": {"a": 5.42, "b": 6.97, "gamma": 90.0}}}, "ground_state": {"method": "r²SCAN", "program": "dft", "energy_above_hull_meV_per_atom": 83, "magnetic_order": "none"}, "notes_on_the_results": {"notes": ["The surface stress isn't converged with thickness: a thinner slab gives 0.4 N/m.", "The remaining notes are on the crystal's structure and ground state.", "The crystal lies 83 meV per atom above another structure of this formula, a measured one (COD 1509232) in space group P6_3/mmc."]}, "run_times": {"this_property": ["The learned potential PET-OMat, first guess at the structure, which DFT may not use (16 atoms): 8 s on 4 vCPUs (AMD EPYC).", "The learned potential PET-OMat, screening and relaxations of candidate slabs, 3 runs (at most 128 atoms): from 2.2 min (1 face) to 15 min (13 faces) on 16 vCPUs (AMD EPYC), summing to 20 min.", "r²SCAN single point, 10 runs: from 16 s (48 atoms, 6 k-points, cell with vacuum) to 9.6 min (160 atoms, 35 k-points, cell with vacuum) on 16 vCPUs, summing to 19 min.", "r²SCAN single point, 12 runs: from 11 s (16 atoms, 72 k-points) to 35 s (32 atoms, 12 k-points, cell with vacuum) on 4 vCPUs (AMD EPYC), summing to 4.8 min.", "r²SCAN relaxation in a fixed cell, 8 runs (cell with vacuum): from 16 s (32 atoms, 9 k-points, 7 steps) to 2.5 min (80 atoms, 15 k-points, 8 steps) on 16 vCPUs, summing to 5.5 min.", "r²SCAN single point with band energies, 4 runs (cell with vacuum): from 66 s (48 atoms, 16 k-points, bands at 28 k-points) to 2.7 min (80 atoms, 24 k-points, bands at 29 k-points) on 16 vCPUs (AMD EPYC), summing to 6.5 min.", "r²SCAN single point with band energies, 2 runs (16 atoms, bands at 1 k-point): 10 s (32 k-points) and 14 s (90 k-points) on 4 vCPUs (AMD EPYC).", "HSE06 single point (16 atoms, 90 k-points): 22 s on 16 vCPUs (AMD EPYC).", "HSE06 single point, 4 runs (cell with vacuum): from 2.5 min (32 atoms, 9 k-points) to 14 min (48 atoms, 6 k-points) on 16 vCPUs (AMD EPYC), summing to 24 min.", "Together these used 21 vCPU-hours.", "These runs were for 5 cuts of its faces together."]}}